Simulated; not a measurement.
{"formula": "RbNbMoO6", "space_group": "P3", "property": "relaxed structure and formation energy", "method": {"name": "r²SCAN", "program": "dft", "known_error": "On oxides and halides in our tests, it missed measured formation enthalpies by 0.07 eV per atom and volumes by 1% on average. Its competing phases and elements may have used any of our builds. Put on one zero, their energies agreed within 0.13 meV per atom in nine of ten, but about one magnetic run in fifty ended in another state."}, "notes": ["A learned potential took the relaxation's first steps, and DFT finished it. No distortion of lower symmetry was looked for, except any that an order of spins or orbitals brings, so the crystal may be unstable against one.", "The hull is built from a list of measured and predicted phases of these elements, in the same method. Most of those were relaxed by a learned potential and then loosely by DFT, which in a few left the potential's cell as it was.", "In our tests the cohesive energies of 22 transition metals missed by 0.4 eV per atom on average, and a compound carries its elements' errors in proportion.", "A label such as O1 counts that element's sites, in the structure's order.", "The formation energy is relative to bcc Rb, bcc Nb, bcc Mo and O₂ molecules.", "Our list of phases has no other structure of this formula, so none was compared.", "In a wide-gap oxide of Ti, V, Nb, Ta, Mo or W, the gap in r²SCAN is typically 0 to 15% below the measured edge of absorption, by our tests."], "structure": {"cell": {"a": 5.289, "c": 6.197}, "sites": [["Rb", "1a", 0, 0, 0], ["Nb", "1b", "1/3", "2/3", 0.4475], ["Mo", "1c", "2/3", "1/3", 0.5379], ["O", "3d", 0.4019, 0.0041, 0.6743], ["O", "3d", 0.4073, 0.3917, 0.317]], "relaxed_in": "r²SCAN", "before_relaxation": {"source": "a calculated one from the Alexandria database", "space_group": "P3", "cell": {"a": 5.374, "c": 6.305}, "sites": [["Rb", "1a", 0, 0, 0], ["Nb", "1b", "1/3", "2/3", 0.4505], ["Mo", "1c", "2/3", "1/3", 0.5348], ["O", "3d", 0.4026, 0.0047, 0.6749], ["O", "3d", 0.4081, 0.3934, 0.3165]]}}, "values": {"formation_energy_eV_per_atom": -2.452, "energy_above_hull_meV_per_atom": 47, "cohesive_energy_eV_per_atom": 5.77, "band_gap_eV": 3.59, "gap_is_direct": false, "least_direct_gap_eV": 3.67, "density_g_per_cm3": 4.1, "volume_Å3_per_atom": 16.68, "magnetic_order": "none", "dimensions_of_bonding": 3, "is_polar": true, "nearest_neighbours_Å": {"Mo–O": 1.81, "Nb–O": 1.87, "Rb–O": 2.89}, "neighbours": {"Rb": "6 O (3 at 2.89 and 3 at 2.92 Å) [RbO₆ octahedron, angles 78 to 103°; 6 more O at 3.73 to 3.76 Å]", "Nb": "6 O (3 at 1.87 and 3 at 2.16 Å)", "Mo": "6 O (3 at 1.81 and 3 at 2.07 Å) [MoO₆ octahedron, uneven bonds, angles 78 to 102°]", "O1": "1 Mo at 1.81 Å, 1 Nb at 2.16 Å (Mo–O–Nb 103°) and 1 Rb at 2.92 Å", "O2": "1 Nb at 1.87 Å, 1 Mo at 2.07 Å (Nb–O–Mo 104°) and 1 Rb at 2.89 Å"}, "shortest_distances_of_other_pairs_Å": {"Nb–Mo": 3.1}, "lowest_mixture_of_other_formulas": [{"formula": "RbNb5O13", "space_group": "Pbcm", "share_of_atoms": 0.422, "formation_energy_eV_per_atom": -2.875, "structure_is_by_analogy": true}, {"formula": "Rb2Mo3O10", "space_group": "C2/c", "share_of_atoms": 0.333, "formation_energy_eV_per_atom": -2.211, "structure_is_from": "the Materials Project"}, {"formula": "Rb2Mo2O7", "space_group": "P-1", "share_of_atoms": 0.244, "formation_energy_eV_per_atom": -2.245, "structure_is_by_analogy": true}], "energy_above_that_mixture_meV_per_atom": 47}, "notes_on_the_results": {"notes": ["Through its 6 O, Nb shares edges with 3 Mo. Through its 6 O, Mo shares edges with 3 Nb. That count leaves out Rb.", "The Rb₂Mo₂O₇ in the mixture lies 6 meV per atom below a measured form, which is in space group Ama2 (COD 2015445).", "No moments survive from a start with parallel spins.", "The band gap is indirect, from Γ to a point near k = (0.33, 0.33, 0.14). The least direct gap lies at a point near k = (0.33, 0.33, 0.2). Here k is in the reciprocal axes of the conventional cell."]}, "run_times": {"relaxation_and_ground_state": ["The learned potential PET-MAD, first guess at the structure, which DFT may not use (9 atoms): 11 s on 4 vCPUs (Intel Xeon).", "r²SCAN single point, 2 runs (9 atoms): 12 s (72 k-points, spin-polarised) and 16 s (294 k-points) on 4 vCPUs (Intel Xeon).", "r²SCAN relaxation (9 atoms, 72 k-points, 6 steps): 15 s on 4 vCPUs (Intel Xeon).", "r²SCAN single point with band energies, 2 runs (9 atoms, 72 k-points): 11 s (bands at 33 k-points) and 19 s (bands at 89 k-points) on 4 vCPUs (Intel Xeon).", "Together these used 5.6 vCPU-minutes."]}}